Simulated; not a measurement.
{"formula": "CaAg10Al2", "space_group": "Fmmm", "property": "plasma frequency and Fermi velocity", "method": {"name": "r²SCAN", "program": "The DFT code and BoltzTraP2 26.3.1", "known_error": "In our tests on 28 metals, its plasma frequencies missed the measured ones by 13% in the median and were mostly too high, most of all in the magnets Fe and FeSn, at 1.7 and 2.6 times the measured."}, "notes": ["BoltzTraP2 interpolated the bands from 1057 irreducible k-points. The sums over the Fermi surface are at 300 K, without spin–orbit coupling. The plasma frequency is Drude's, unscreened. All electrons are taken to have one mean free path λ, which isn't calculated. Correlations that make electrons heavier are left out."], "values": {"plasma_frequency_eV": 5.28, "rms_fermi_velocity_1e5_m_per_s": 8.32, "resistivity_times_mean_free_path_1e-16_ohm_m2": 15.4, "lowest_plasma_frequency_eV": 5.11, "highest_plasma_frequency_eV": 5.46, "resistivity_times_mean_free_path_along_best_axis_1e-16_ohm_m2": 14.4, "resistivity_times_mean_free_path_along_worst_axis_1e-16_ohm_m2": 16.6}, "structure": {"cell": {"a": 5.391, "b": 13.176, "c": 13.461}, "sites": [["Ca", "4a", 0, 0, 0], ["Ag", "8e", 0.25, 0.25, 0], ["Ag", "16m", 0, 0.107, 0.3875], ["Ag", "16m", 0, 0.1711, 0.1772], ["Al", "8d", 0.25, 0, 0.25]], "relaxed_in": "r²SCAN", "starting_structure": "a calculated one from the Alexandria database"}, "ground_state": {"method": "r²SCAN", "program": "dft", "energy_above_hull_meV_per_atom": 21, "magnetic_order": "none"}, "notes_on_the_results": {"notes": ["The plasma frequency is 5.46 eV along b, 5.25 along a and 5.11 along c, with a root mean square of 5.28. On their own k-mesh, these sums have 0.28 states per eV and atom at the Fermi level.", "The resistivity times λ is 14.4 × 10⁻¹⁶ Ω m² along b, 15.3 along a and 16.6 along c, with a harmonic mean of 15.4."]}, "run_times": {"this_property": ["r²SCAN single point with band energies, 8 runs (13 atoms, 180 k-points): from 14 s (bands at 69 k-points) to 34 s (bands at 320 k-points) on 16 vCPUs (AMD EPYC), summing to 3.6 min.", "BoltzTraP2, band interpolation and Boltzmann transport, 4 runs (13 atoms, 6 bands): from 6 s (69 irreducible k-points) to 11 s (1,057 irreducible k-points) on 4 vCPUs (AMD EPYC), summing to 38 s.", "Together these used 60 vCPU-minutes."]}}